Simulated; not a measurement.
{"material": "amorphous SiO₂/largely crystalline HfO₂ with an oxide layer of Y, at 10.9×10¹⁴ cations/cm²", "family": "thinner and thicker dipole layers between amorphous silica and largely crystalline hafnia", "design": {"dopant": "Y", "codopant": null, "share": 50, "cations": 12}, "added_cations_1e14_per_cm2": {"Y": 10.88}, "method": "Learned potentials made this structure. NEP89 quenched the two films, and PET-MAD relaxed them, and then, with every mass set to 25 u, melted the middle of the stack at 5000 K, held it at 3200 K for 4.5 ps, cooled it to 1400 K in 9 ps and then to 100 K, and relaxed it. r²SCAN at 500 eV (PAW, Γ point, dipole correction) then relaxed it for up to 12 steps, towards 0.12 eV/Å. Atoms tagged 0 stayed where the potentials put them, and those tagged 2 moved as one body. The undoped stacks' and crystalline oxides' values were calculated beforehand in the DFT code, with the same PAW files. A threshold shift is the vacuum step of a blank, which is the same stack with a layer of HfO₂, less this stack's. The blank's layer has as many cations as this one. What HSE06 adds to the blank is taken from a blank with eight. No cell was tested for whether bonds still join the silica to the hafnia.", "check_against_measurements": "At this dose the method failed its check. With La, Al and Y, mean shifts from the blank were 0.37 V off, where predicting no shift gives 0.29, though the three came out in the measured order. From the stack with no layer, which wasn't the check's zero, they were 0.20 V off. The measured values were interpolated or scaled from other doses, and the other elements and quantities are unchecked at this one. Measured with Y alone, in other stacks: −0.14 V for 0.1 nm of its oxide, and −0.22 V for 0.7 nm (Zheng et al., IEEE Transactions on Electron Devices, 2022).", "limits": "There is no silicon channel, gate metal or fixed charge, and the layer was put at the interface by hand. The potentials have no explicit long-range electrostatics. PET-MAD's energies favour large dipoles more than r²SCAN's do, so it probably exaggerates differences between layers. The slab's free faces can set its gap. The melt's height is fixed by an assumed volume for each oxide, which the added thickness mostly repeats.", "note": "This is one small glass. Its step scatters from glass to glass by 0.6 to 1.2 V, depending on the layer, so only the mean of many is a prediction. A state's shares are as the DFT code divides it among the atoms, and another division would give other shares.", "zero_of_the_shifts": "The blank only adds HfO₂ to HfO₂, which should shift nothing, yet its vacuum step lies 0.41 ± 0.05 V from that of the stack with no layer, for an unknown cause. So the zero of these shifts is unsure by about that much, and those from the blank were mostly more negative than the measured ones.", "threshold_shift_of_all_cells_V": {"mean": -0.667, "standard_error": 0.079, "cells": 128, "mean_from_the_stack_with_no_layer": -0.257}, "r2SCAN": {"vacuum_step_hafnia_less_silica_eV": -1.961, "slab_gap_eV": 4.052, "highest_filled_state_shares": {"O": 0.95, "Si": 0.03, "Hf": 0.0, "Y": 0.02}, "lowest_empty_state_shares": {"O": 0.38, "Si": 0.0, "Hf": 0.62, "Y": 0.0}, "threshold_shift_V": 0.275, "largest_force_left_eV_per_angstrom": 0.094, "dopants": {"Y": {"effective_coordination_number": 5.17, "oxygen_bond_angstrom": 2.271, "share_of_its_oxygens_on_Si": 0.57, "share_of_its_oxygens_on_Hf": 0.38}}, "Si_O_Si_bridges": 38, "oxygens_on_one_Si": 20, "O_O_bonds": 0}, "structure_from_the_learned_potentials": {"cell_angstrom": [10.5, 10.5, 31.0], "elements": "O O O O O Si O Si O O O O Si O Si O Si O Si O O O O Si O Si Si Si O Si O O O Si O Si Si O Si Si O O Si O O Si O Si O O O O O O O Si Si O O O O Si O O O O O O Si O O Si O Hf O O O O Hf Hf O O Hf O O Hf O O Hf O Hf O O O O O Hf O Hf O O O O O O O Hf O O O Hf Hf Hf O O Hf O Hf Hf O O O Hf Hf Hf O O O O O O Hf Hf Hf O O Hf O O O O O O Hf O O O Y O O O O Y O O O Y Y O Y O Y O O Y Y O O Y O Y Y Y O", "tags": "000101110101011001100000000101101110000000101101110011000101111110111101122221211211221121212222121122221221211221121212221111222112111211111212111111111111111111111111111111", "positions_angstrom": [[1.98, 3.914, 8.162], [7.871, 2.614, 8.28], [5.545, 5.747, 6.784], [5.065, 7.916, 10.504], [4.013, 0.08, 6.204], [2.881, 9.907, 12.51], [3.552, 4.557, 10.737], [3.388, 5.038, 12.281], [9.98, 6.447, 5.402], [10.212, 4.309, 12.653], [4.756, 4.007, 8.552], [6.773, 0.258, 12.432], [0.583, 4.335, 8.892], [6.937, 9.788, 9.966], [8.49, 7.845, 12.296], [0.914, 9.46, 9.142], [7.845, 2.907, 6.665], [3.217, 0.952, 12.951], [1.964, 0.106, 9.813], [8.814, 4.104, 6.144], [8.344, 1.584, 5.83], [6.611, 7.559, 8.461], [1.002, 4.284, 5.749], [5.262, 9.753, 6.82], [1.362, 9.98, 6.628], [8.335, 0.04, 6.352], [10.143, 5.045, 6.243], [10.464, 4.984, 14.177], [5.351, 8.254, 6.197], [5.643, 6.674, 11.367], [4.762, 3.19, 19.62], [2.798, 0.661, 8.456], [0.52, 5.09, 10.315], [7.772, 10.491, 11.154], [2.052, 5.82, 12.563], [9.176, 7.733, 6.041], [5.084, 4.227, 6.982], [10.095, 8.07, 7.338], [2.203, 3.553, 6.574], [0.196, 9.522, 7.693], [6.27, 3.27, 6.414], [4.989, 9.603, 8.407], [5.991, 1.558, 16.005], [9.394, 0.018, 7.607], [8.499, 1.353, 10.576], [5.014, 4.133, 10.13], [2.123, 1.965, 6.269], [4.64, 6.634, 16.123], [8.816, 9.258, 11.546], [6.018, 5.427, 10.421], [6.756, 10.362, 6.691], [8.835, 9.25, 5.423], [9.226, 6.547, 11.661], [3.959, 8.976, 13.384], [10.26, 2.956, 9.065], [2.582, 0.539, 6.856], [6.294, 7.138, 6.914], [3.518, 3.672, 13.198], [7.734, 7.048, 6.233], [4.646, 6.12, 12.518], [8.592, 4.038, 10.611], [9.71, 5.04, 11.278], [6.868, 7.433, 12.184], [5.59, 0.12, 15.249], [1.323, 1.244, 10.772], [10.331, 5.324, 7.845], [5.555, 2.862, 10.936], [0.144, 6.574, 14.344], [8.763, 2.685, 9.646], [9.066, 4.742, 15.0], [3.7, 4.014, 6.166], [5.904, 8.718, 9.37], [1.639, 8.796, 15.83], [1.924, 7.331, 24.07], [5.421, 0.648, 25.598], [0.173, 0.961, 23.771], [5.42, 3.455, 25.535], [8.918, 7.433, 21.837], [8.924, 2.081, 24.065], [5.47, 1.193, 19.248], [10.212, 1.372, 13.961], [1.921, 0.648, 25.593], [3.624, 2.926, 21.395], [10.381, 3.454, 17.516], [5.425, 8.708, 25.544], [5.425, 7.332, 24.074], [4.843, 5.216, 16.963], [2.431, 6.314, 18.731], [3.674, 9.997, 25.169], [1.931, 7.327, 21.941], [0.175, 9.999, 25.167], [5.016, 6.318, 19.632], [3.673, 0.962, 23.777], [8.924, 5.896, 25.595], [5.419, 5.894, 25.597], [7.178, 8.74, 23.592], [1.791, 8.144, 17.872], [0.173, 6.214, 23.775], [0.103, 1.068, 21.324], [5.413, 7.479, 22.018], [1.922, 5.895, 25.591], [3.673, 6.215, 23.775], [1.92, 3.455, 25.53], [7.173, 6.216, 23.782], [3.649, 1.035, 20.383], [3.667, 3.485, 23.58], [0.171, 4.744, 25.16], [0.444, 8.476, 19.349], [0.173, 8.735, 23.589], [7.374, 4.782, 20.706], [8.389, 6.215, 19.867], [3.67, 4.745, 25.161], [5.422, 2.081, 24.068], [9.006, 2.191, 21.954], [3.194, 4.782, 20.884], [7.175, 9.998, 25.173], [5.463, 2.304, 21.997], [1.922, 2.08, 24.062], [7.406, 9.034, 21.533], [1.927, 8.706, 25.539], [8.922, 3.457, 25.534], [0.168, 3.486, 23.577], [0.692, 5.125, 18.262], [3.77, 6.695, 21.21], [0.261, 8.327, 21.29], [1.515, 10.012, 21.556], [7.172, 3.489, 23.582], [7.174, 0.966, 23.784], [8.925, 8.707, 25.547], [10.267, 0.785, 16.655], [9.213, 9.959, 21.372], [7.172, 4.746, 25.166], [7.288, 3.001, 21.357], [3.565, 9.895, 21.519], [3.556, 8.505, 20.16], [8.928, 0.649, 25.594], [3.99, 4.835, 18.747], [1.818, 2.177, 21.914], [2.427, 3.816, 17.885], [5.697, 10.033, 20.94], [2.491, 1.694, 15.838], [3.682, 8.739, 23.588], [10.278, 5.637, 19.935], [8.925, 7.334, 24.075], [8.2, 6.06, 17.962], [1.078, 3.924, 14.733], [2.537, 10.111, 17.937], [1.251, 2.211, 12.753], [4.986, 1.717, 17.294], [7.259, 1.814, 19.749], [8.518, 8.246, 13.875], [3.456, 6.12, 15.143], [3.392, 10.288, 15.972], [5.996, 7.244, 15.458], [10.433, 1.146, 19.434], [1.444, 9.463, 13.148], [6.198, 8.91, 14.004], [5.432, 8.338, 18.866], [8.868, 9.016, 16.48], [9.474, 2.659, 15.695], [6.347, 10.186, 18.232], [10.294, 9.866, 14.905], [4.063, 7.882, 17.078], [2.946, 9.775, 10.88], [1.391, 1.673, 17.837], [5.188, 1.951, 12.808], [0.396, 6.697, 17.118], [7.435, 8.081, 19.806], [8.61, 0.085, 17.937], [5.472, 2.678, 14.919], [8.832, 6.854, 16.067], [2.126, 7.418, 13.977], [3.322, 3.702, 15.513], [7.576, 1.603, 16.379]]}, "structure_after_r2SCAN": {"cell_angstrom": [10.5, 10.5, 31.0], "elements": "O O O O O Si O Si O O O O Si O Si O Si O Si O O O O Si O Si Si Si O Si O O O Si O Si Si O Si Si O O Si O O Si O Si O O O O O O O Si Si O O O O Si O O O O O O Si O O Si O Hf O O O O Hf Hf O O Hf O O Hf O O Hf O Hf O O O O O Hf O Hf O O O O O O O Hf O O O Hf Hf Hf O O Hf O Hf Hf O O O Hf Hf Hf O O O O O O Hf Hf Hf O O Hf O O O O O O Hf O O O Y O O O O Y O O O Y Y O Y O Y O O Y Y O O Y O Y Y Y O", "tags": "000101110101011001100000000101101110000000101101110011000101111110111101122221211211221121212222121122221221211221121212221111222112111211111212111111111111111111111111111111", "positions_angstrom": [[1.98, 3.914, 8.162], [7.871, 2.614, 8.28], [5.545, 5.747, 6.784], [5.093, 7.904, 10.503], [4.013, 0.08, 6.204], [3.013, 9.867, 12.431], [3.644, 4.515, 10.72], [3.506, 4.981, 12.257], [9.98, 6.447, 5.402], [10.306, 4.257, 12.621], [4.756, 4.007, 8.552], [6.902, 0.196, 12.399], [0.583, 4.335, 8.892], [6.962, 9.778, 9.933], [8.591, 7.818, 12.206], [0.914, 9.46, 9.142], [7.845, 2.907, 6.665], [3.375, 0.901, 12.86], [1.99, 0.079, 9.797], [8.814, 4.104, 6.144], [8.344, 1.584, 5.83], [6.611, 7.559, 8.461], [1.002, 4.284, 5.749], [5.262, 9.753, 6.82], [1.362, 9.98, 6.628], [8.335, 0.04, 6.352], [10.143, 5.045, 6.243], [10.63, 4.944, 14.114], [5.351, 8.254, 6.197], [5.72, 6.653, 11.316], [5.064, 3.067, 19.471], [2.798, 0.661, 8.456], [0.574, 5.085, 10.306], [7.858, 10.447, 11.088], [2.143, 5.709, 12.553], [9.176, 7.733, 6.041], [5.084, 4.227, 6.982], [10.095, 8.07, 7.338], [2.203, 3.553, 6.574], [0.196, 9.522, 7.693], [6.27, 3.27, 6.414], [4.989, 9.603, 8.407], [6.181, 1.498, 15.897], [9.394, 0.018, 7.607], [8.556, 1.317, 10.529], [5.101, 4.11, 10.104], [2.123, 1.965, 6.269], [4.847, 6.538, 15.967], [8.912, 9.213, 11.424], [6.099, 5.41, 10.375], [6.756, 10.362, 6.691], [8.835, 9.25, 5.423], [9.315, 6.503, 11.632], [4.1, 8.943, 13.311], [10.26, 2.956, 9.065], [2.582, 0.539, 6.856], [6.294, 7.138, 6.914], [3.685, 3.609, 13.143], [7.734, 7.048, 6.233], [4.738, 6.094, 12.478], [8.626, 4.008, 10.628], [9.772, 4.99, 11.267], [6.968, 7.41, 12.1], [5.759, 0.066, 15.153], [1.39, 1.213, 10.778], [10.331, 5.324, 7.845], [5.686, 2.83, 10.859], [0.284, 6.542, 14.264], [8.772, 2.674, 9.636], [9.249, 4.694, 14.966], [3.7, 4.014, 6.166], [5.91, 8.719, 9.36], [1.824, 8.711, 15.719], [2.213, 7.192, 23.878], [5.71, 0.509, 25.405], [0.462, 0.823, 23.579], [5.71, 3.317, 25.343], [9.178, 7.308, 21.666], [9.214, 1.942, 23.873], [5.727, 1.064, 19.101], [10.359, 1.334, 13.902], [2.21, 0.51, 25.4], [3.907, 2.792, 21.219], [10.622, 3.381, 17.449], [5.714, 8.57, 25.351], [5.714, 7.194, 23.882], [5.084, 5.116, 16.784], [2.724, 6.196, 18.621], [3.964, 9.858, 24.977], [2.226, 7.214, 21.75], [0.464, 9.86, 24.975], [5.317, 6.183, 19.44], [3.962, 0.824, 23.585], [9.213, 5.757, 25.403], [5.708, 5.756, 25.405], [7.467, 8.602, 23.4], [2.078, 8.05, 17.717], [0.462, 6.076, 23.583], [0.395, 0.927, 21.162], [5.676, 7.352, 21.823], [2.211, 5.756, 25.398], [3.962, 6.077, 23.583], [2.209, 3.317, 25.338], [7.462, 6.078, 23.59], [3.915, 0.899, 20.222], [3.956, 3.346, 23.388], [0.46, 4.606, 24.967], [0.74, 8.394, 19.192], [0.462, 8.597, 23.397], [7.668, 4.635, 20.544], [8.627, 6.109, 19.713], [3.959, 4.606, 24.969], [5.711, 1.942, 23.876], [9.287, 2.048, 21.773], [3.492, 4.649, 20.713], [7.464, 9.86, 24.981], [5.753, 2.163, 21.81], [2.211, 1.942, 23.869], [7.693, 8.934, 21.356], [2.216, 8.568, 25.346], [9.211, 3.318, 25.342], [0.458, 3.348, 23.384], [0.98, 5.04, 18.145], [4.043, 6.572, 20.981], [0.537, 8.186, 21.11], [1.804, 9.871, 21.389], [7.461, 3.351, 23.39], [7.463, 0.827, 23.591], [9.214, 8.569, 25.355], [10.472, 0.722, 16.55], [9.509, 9.824, 21.204], [7.461, 4.607, 24.974], [7.577, 2.854, 21.169], [3.847, 9.745, 21.337], [3.862, 8.398, 19.931], [9.217, 0.511, 25.402], [4.284, 4.691, 18.578], [2.098, 2.047, 21.731], [2.7, 3.709, 17.722], [5.978, 9.919, 20.799], [2.665, 1.622, 15.658], [3.971, 8.6, 23.395], [10.536, 5.607, 19.788], [9.214, 7.196, 23.883], [8.357, 5.992, 17.823], [1.245, 3.886, 14.665], [2.766, 10.034, 17.753], [1.407, 2.179, 12.733], [5.184, 1.644, 17.188], [7.548, 1.658, 19.567], [8.642, 8.234, 13.777], [3.626, 6.048, 15.027], [3.561, 10.218, 15.766], [6.204, 7.163, 15.331], [10.705, 1.037, 19.287], [1.589, 9.423, 13.091], [6.36, 8.877, 13.925], [5.742, 8.194, 18.642], [9.072, 8.951, 16.391], [9.657, 2.61, 15.633], [6.572, 10.076, 18.061], [10.456, 9.823, 14.807], [4.274, 7.78, 16.93], [3.012, 9.725, 10.805], [1.633, 1.588, 17.683], [5.345, 1.912, 12.726], [0.659, 6.594, 17.003], [7.727, 8.0, 19.63], [8.842, 0.027, 17.845], [5.661, 2.622, 14.823], [9.034, 6.803, 15.96], [2.278, 7.366, 13.891], [3.52, 3.63, 15.415], [7.762, 1.538, 16.271]]}, "run_times": ["melt and quench of 2 cells with the learned potential PET-MAD, 64 runs (174 atoms): 2,222 to 5,512 s each on 4 vCPUs (AMD EPYC, Intel Xeon).", "r²SCAN relaxation, 128 runs (174 atoms): 111 to 937 s each on 16 vCPUs (AMD EPYC, Intel Xeon).", "HSE06 single point, 4 runs (174 atoms): 446 to 554 s each on 16 vCPUs (AMD EPYC)."]}